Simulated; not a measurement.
{"formula": "Nb2Si", "space_group": "P-62m", "property": "plasma frequency and Fermi velocity", "method": {"name": "r²SCAN", "program": "The DFT code and BoltzTraP2 26.3.1", "known_error": "In our tests on 28 metals, its plasma frequencies missed the measured ones by 13% in the median and were mostly too high, most of all in the magnets Fe and FeSn, at 1.7 and 2.6 times the measured."}, "notes": ["BoltzTraP2 interpolated the bands from 140 irreducible k-points. The sums over the Fermi surface are at 300 K, without spin–orbit coupling. The plasma frequency is Drude's, unscreened. All electrons are taken to have one mean free path λ, which isn't calculated. Correlations that make electrons heavier are left out."], "structure": {"cell": {"a": 7.068, "c": 3.424}, "sites": [["Nb", "3f", 0.4061, 0, 0], ["Nb", "3g", 0.7378, 0, 0.5], ["Si", "1a", 0, 0, 0], ["Si", "2d", "1/3", "2/3", 0.5]], "relaxed_in": "r²SCAN", "starting_structure": "a calculated one from the Open Quantum Materials Database"}, "values": {"plasma_frequency_eV": 2.9, "rms_fermi_velocity_1e5_m_per_s": 2.27, "resistivity_times_mean_free_path_1e-16_ohm_m2": 15.1, "lowest_plasma_frequency_eV": 2.36, "highest_plasma_frequency_eV": 3.76, "resistivity_times_mean_free_path_along_best_axis_1e-16_ohm_m2": 9.39, "resistivity_times_mean_free_path_along_worst_axis_1e-16_ohm_m2": 21.5}, "ground_state": {"method": "r²SCAN", "program": "dft", "energy_above_hull_meV_per_atom": 111, "magnetic_order": "none"}, "notes_on_the_results": {"notes": ["The plasma frequency is 2.36 eV in the ab plane and 3.76 along c, with a root mean square of 2.90. On their own k-mesh, these sums have 1.03 states per eV and atom at the Fermi level.", "The resistivity times λ is 21.5 × 10⁻¹⁶ Ω m² in the ab plane and 9.39 along c, with a harmonic mean of 15.1.", "The remaining notes are on the crystal's structure and ground state.", "Another structure of this formula, one built by analogy with a form of Ta₂Si, in space group I4/mcm, lies 86 meV per atom below the crystal."]}, "run_times": {"this_property": ["r²SCAN single point with band energies (9 atoms, 432 k-points, bands at 64 k-points): 23 s on 4 vCPUs (AMD EPYC).", "r²SCAN single point with band energies, 2 runs (9 atoms, 432 k-points): 8 s (bands at 140 k-points) and 12 s (bands at 320 k-points) on 16 vCPUs (AMD EPYC).", "BoltzTraP2, band interpolation and Boltzmann transport, 2 runs (9 atoms, 6 bands): 4 s (64 irreducible k-points) and 6 s (140 irreducible k-points) on 4 vCPUs (AMD EPYC).", "Together these used 7.5 vCPU-minutes."]}}